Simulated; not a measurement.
{"material": "amorphous Zr₇₁Si₁₅Ti₁₄ oxide", "family": "amorphous high-κ oxides", "design": {"base": "Zr", "second": "Si", "second_percent": 15, "third": "Ti", "third_percent": 14, "fourth": null, "fourth_percent": 0, "nitrogen": 0}, "nominal_atomic_percent": {"O": 66.67, "Si": 5.0, "Ti": 4.67, "Zr": 23.67}, "method": "One cell of this glass, which learned potentials quenched from the melt and DFT then relaxed. One cell's values scatter about the glass's. Springs kept the hot anions from pairing. So fast a quench leaves more disorder than a real glass has, and the composition may really crystallise or unmix. VASP then calculated the cells in r²SCAN+rVV10 at one k-point, without spin. A cell counts as relaxed if no force is over 0.15 eV/Å. A learned potential proposes how the ions follow a strain or a field, and directions in which it slides are pinned. That can leave one cell's modulus a fifth too high. The moduli are Voigt's averages, an upper bound. Neighbours are counted within 1.32 times the cation's usual distance to its three nearest anions, and their means are over the cations. The mean bond length averages each kind of bond's median. The formation energy is from the elements' crystals and molecules, whose runs had their own cutoff and k-meshes, with no correction. The electrons' responses are plain r²SCAN's. The spectrum is of independent electrons on a finer mesh, with the empty bands raised by HSE06's shift. Tauc's line is fitted where α is 30,000 to 200,000 per cm, and no gap is given where it ends well below the cells' lowest transitions. The index is at 633 nm, from ε∞ in a finite field, with that spectrum's dispersion.", "check_against_measurements": {"summary": "Against measurements on dense films and bulk glasses of oxides and oxynitrides, this method's mean error, and its root-mean-square error in a change, were: density 1% low and 5% (45 cases); Young's modulus 18% low and 21% (29 cases); index 1% high and 3% (34 cases); dielectric constant κ 3% low and 37% (76 cases); Tauc gap 13% low and 23% (31 cases, and 1 with no value). Over amorphous materials of all sorts, they were 1% high and 2% for 50 bond lengths, and 1% high and 13% for 53 coordination numbers. No formation energy or thermal conductivity was compared.", "properties": {"density": {"bar": "met", "least_change_taken_as_resolved": "12%"}, "Young's modulus": {"bar": "missed, with an error in a change of 21% (23% among films), against a bar of 11% and 64% for predicting no change", "least_change_taken_as_resolved": "26%"}, "refractive index": {"bar": "missed, with an error in a change of 4.1% among films, against a bar of 3.5% and 19% for predicting no change", "least_change_taken_as_resolved": "7%"}, "dielectric constant κ": {"bar": "missed, with an error in a change of 37% (45% among films), against a bar of 15% and 90% for predicting no change", "least_change_taken_as_resolved": "57%"}, "Tauc gap": {"bar": "missed, with an error in a change of 23%, against a bar of 9% and 39% for predicting no change", "least_change_taken_as_resolved": "26%"}, "mean bond length": {"bar": "missed, with an error in a change of 2.7% among films, against a bar of 2% and 22% for predicting no change", "least_change_taken_as_resolved": "4%"}, "mean coordination number": {"bar": "missed, with an error in a change of 13% (15% among films), against a bar of 10% and 69% for predicting no change", "least_change_taken_as_resolved": "17%"}}}, "known_limit": "In the comparison with measurements, five of nine films with much La or Zr had a calculated κ of 1.6 to 1.8 times the measured one, though two of LaLuO₃ had a third too little. So a rise in κ that comes from adding either may not be real.", "atoms_in_the_cell": {"O": 66, "Si": 5, "Ti": 5, "Zr": 23}, "density_g_per_cm3": 4.717, "mean_coordination": 5.788, "mean_bond_length_angstrom": 2.036, "formation_energy_ev_per_atom": -3.484, "static_dielectric_constant": 20.056, "refractive_index": 2.099, "tauc_gap_ev": 4.517, "electronic_dielectric_constant": 4.255, "hse06_gap_between_levels_at_gamma_ev": 4.763, "failures": ["It gave no elastic constants. They came out unstable, which this method's noise can cause."], "structure_from_the_learned_potential": {"cubic_cell_side_angstrom": 10.744, "positions_angstrom": {"O": [[8.709, 3.25, 9.174], [1.365, 0.091, 1.747], [4.175, 0.824, 1.537], [0.184, 9.324, 3.503], [2.986, 10.086, 10.523], [0.672, 4.042, 9.981], [10.4, 6.681, 5.325], [10.064, 4.608, 3.108], [2.369, 7.136, 8.782], [2.535, 0.093, 3.97], [4.098, 7.936, 7.222], [6.718, 2.959, 7.032], [8.335, 0.643, 7.556], [4.357, 1.766, 8.07], [5.511, 7.296, 9.312], [8.144, 9.193, 4.06], [10.343, 2.313, 0.868], [1.624, 5.874, 2.978], [2.701, 2.15, 5.665], [4.363, 4.803, 1.025], [7.246, 5.557, 7.147], [2.34, 1.838, 9.778], [0.089, 0.328, 9.889], [4.836, 5.246, 7.025], [3.681, 7.981, 0.784], [0.538, 2.309, 3.716], [5.97, 2.859, 2.157], [1.473, 4.533, 5.82], [5.627, 7.777, 5.299], [0.392, 5.643, 7.833], [4.886, 9.439, 3.379], [8.116, 7.763, 6.325], [2.741, 4.157, 8.321], [7.12, 0.13, 2.069], [3.473, 3.958, 3.411], [1.61, 0.246, 7.458], [4.754, 10.129, 8.668], [9.483, 4.208, 6.194], [10.486, 0.173, 5.477], [2.702, 8.225, 3.211], [7.977, 2.533, 4.051], [5.135, 6.623, 2.832], [4.253, 10.677, 5.915], [8.13, 7.987, 9.395], [9.716, 5.672, 0.107], [6.018, 9.322, 0.246], [7.713, 7.942, 1.711], [7.696, 6.176, 3.771], [2.73, 6.781, 5.31], [0.255, 2.835, 7.477], [8.311, 3.814, 1.26], [10.172, 9.34, 7.361], [0.14, 8.18, 10.201], [6.046, 4.293, 9.195], [10.103, 7.382, 2.431], [1.588, 8.965, 5.75], [4.591, 1.732, 3.96], [2.145, 5.8, 0.31], [2.243, 2.898, 1.406], [8.596, 10.106, 0.291], [9.661, 0.579, 2.815], [6.48, 1.025, 10.261], [6.738, 9.454, 7.327], [6.983, 5.906, 0.595], [6.853, 0.427, 5.411], [4.525, 2.784, 0.004]], "Si": [[6.13, 4.412, 7.607], [0.69, 10.056, 6.545], [0.242, 4.362, 6.867], [7.029, 10.594, 0.464], [3.506, 0.997, 4.905]], "Ti": [[0.548, 0.388, 3.662], [4.097, 2.725, 2.117], [1.046, 1.226, 0.333], [9.744, 3.782, 10.562], [6.878, 7.645, 10.576]], "Zr": [[2.934, 5.989, 7.14], [0.676, 6.278, 9.795], [8.748, 2.53, 7.392], [6.186, 7.477, 7.27], [4.307, 0.865, 10.075], [9.195, 9.311, 2.352], [2.799, 3.941, 10.436], [2.334, 2.149, 7.665], [9.435, 2.739, 2.752], [0.895, 7.485, 4.046], [1.587, 4.052, 3.815], [3.795, 8.481, 9.438], [3.257, 9.783, 1.894], [6.34, 7.997, 3.389], [8.606, 6.004, 5.516], [3.698, 8.628, 5.141], [6.536, 1.3, 3.573], [6.24, 4.024, 0.412], [5.825, 0.549, 7.264], [3.389, 6.367, 1.985], [8.377, 9.778, 6.052], [9.736, 9.46, 9.398], [8.758, 5.941, 1.967]]}}, "structure_relaxed_by_dft": {"cubic_cell_side_angstrom": 10.755, "positions_angstrom": {"O": [[8.724, 3.244, 9.189], [1.397, 0.091, 1.739], [4.21, 0.819, 1.535], [0.194, 9.339, 3.495], [2.991, 10.1, 10.534], [0.688, 4.039, 10.003], [10.435, 6.684, 5.34], [10.036, 4.603, 3.149], [2.37, 7.112, 8.781], [2.53, 0.1, 3.973], [4.121, 7.939, 7.245], [6.75, 2.972, 7.044], [8.356, 0.642, 7.55], [4.347, 1.776, 8.067], [5.51, 7.297, 9.325], [8.162, 9.237, 4.045], [10.373, 2.318, 0.859], [1.616, 5.87, 3.022], [2.665, 2.187, 5.65], [4.37, 4.778, 1.051], [7.274, 5.585, 7.174], [2.337, 1.838, 9.767], [0.092, 0.285, 9.913], [4.866, 5.219, 6.998], [3.669, 7.976, 0.783], [0.535, 2.316, 3.719], [5.969, 2.832, 2.149], [1.478, 4.589, 5.903], [5.648, 7.807, 5.318], [0.215, 5.656, 7.906], [4.918, 9.482, 3.395], [8.139, 7.791, 6.326], [2.733, 4.196, 8.343], [7.149, 0.126, 2.044], [3.441, 3.973, 3.405], [1.587, 0.285, 7.452], [4.744, 10.141, 8.667], [9.492, 4.201, 6.177], [10.487, 0.174, 5.456], [2.721, 8.237, 3.217], [7.972, 2.451, 4.023], [5.14, 6.662, 2.816], [4.229, 10.712, 5.928], [8.108, 7.97, 9.383], [9.743, 5.661, 0.141], [6.004, 9.318, 0.248], [7.719, 7.945, 1.711], [7.716, 6.222, 3.794], [2.76, 6.808, 5.314], [0.253, 2.859, 7.508], [8.316, 3.793, 1.26], [10.187, 9.357, 7.351], [0.113, 8.177, 10.214], [6.053, 4.307, 9.204], [10.115, 7.389, 2.441], [1.601, 8.993, 5.756], [4.575, 1.751, 3.969], [2.156, 5.8, 0.331], [2.265, 2.863, 1.385], [8.587, 10.091, 0.259], [9.706, 0.578, 2.741], [6.481, 1.01, 10.241], [6.759, 9.482, 7.354], [7.002, 5.898, 0.601], [6.827, 0.413, 5.418], [4.541, 2.784, 10.744]], "Si": [[6.165, 4.421, 7.615], [0.686, 10.086, 6.534], [0.211, 4.396, 6.911], [7.026, 10.589, 0.444], [3.485, 1.018, 4.912]], "Ti": [[0.557, 0.39, 3.629], [4.095, 2.739, 2.115], [1.057, 1.215, 0.323], [9.762, 3.781, 10.571], [6.875, 7.628, 10.592]], "Zr": [[2.996, 5.999, 7.134], [0.676, 6.281, 9.812], [8.781, 2.527, 7.396], [6.231, 7.512, 7.299], [4.306, 0.865, 10.074], [9.211, 9.318, 2.334], [2.812, 3.949, 10.45], [2.328, 2.179, 7.667], [9.429, 2.724, 2.741], [0.905, 7.51, 4.059], [1.574, 4.058, 3.896], [3.787, 8.484, 9.445], [3.288, 9.785, 1.894], [6.363, 8.003, 3.405], [8.632, 6.019, 5.534], [3.719, 8.656, 5.159], [6.498, 1.235, 3.566], [6.261, 4.007, 0.413], [5.828, 0.554, 7.276], [3.376, 6.358, 2.005], [8.386, 9.803, 6.043], [9.726, 9.453, 9.383], [8.775, 5.94, 1.991]]}}, "run_times": ["melt and quench on the learned potential PET-MAD-S 1.6 (with VASP's single points, to correct its pressure), 6 runs (99 to 102 atoms): 4,542 to 6,362 s each on 4 vCPUs (AMD EPYC, Intel Xeon).", "r²SCAN+rVV10 relaxation in VASP, 6 runs (99 to 102 atoms): 411 to 1,096 s each on 16 vCPUs (AMD EPYC, Intel Xeon).", "r²SCAN response to a field in VASP, 4 runs (99 to 102 atoms): 910 to 2,639 s each on 16 vCPUs (AMD EPYC, Intel Xeon).", "r²SCAN+rVV10 force constants in VASP, 4 runs (99 to 102 atoms): 492 to 772 s each on 16 vCPUs (AMD EPYC, Intel Xeon).", "r²SCAN+rVV10 elastic constants in VASP, 5 runs (99 to 102 atoms): 675 to 1,701 s each on 16 vCPUs (AMD EPYC, Intel Xeon).", "HSE06 levels in VASP, 4 runs (99 to 102 atoms): 115 to 286 s each on 16 vCPUs (AMD EPYC, Intel Xeon).", "r²SCAN optical spectrum in VASP, 4 runs (99 to 102 atoms): 629 to 1,255 s each on 16 vCPUs (AMD EPYC, Intel Xeon).", "r²SCAN+rVV10 elastic constants in VASP, with no result: 1,031 s on 16 vCPUs (Intel Xeon)."]}